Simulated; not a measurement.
{"title": "Further dissociation, on bare Co(0001): first TiCl₄ dissociates at its bond to Cl; then the fragment gives Cl to the face; and in this step the fragment gives Cl to the face", "sort": "further dissociation", "process": "Steps of this sort occur in chemical vapour and atomic layer deposition. These molecules and this surface are one of many combinations that were calculated for comparison, and need not be a working process.", "equation": "TiCl₂* → TiCl* + Cl*", "notation": "A star marks what is bound to the surface.", "surface": "bare Co(0001), carrying the product of TiCl₄ → TiCl₃* + Cl*, and then of TiCl₃* → TiCl₂* + Cl*. Its Ti atom is bonded to four Co of the face's own", "molecules": ["TiCl₄, titanium tetrachloride"], "series": [{"series": "on several surfaces: first TiCl₄ dissociates at its bond to Cl; then the fragment gives Cl to the face; and in this step the fragment gives Cl to the face", "what_changes": "the surface", "here": "bare Co(0001)"}, {"series": "on bare Co(0001): TiCl₄ loses one Cl after another, the first as it arrives from the gas", "what_changes": "the number of ligands already lost", "here": 2}], "method": {"slab": "The slab was cut from the bulk crystal, with 4 atomic layers. The lowest 2 are held at the bulk's places. The cell has r²SCAN+rVV10's own lattice constants. For this record DFT relaxed all but the 32 held atoms of the slab's 69 (Co₆₄TiCl₄), in a periodic cell of 9.85 by 9.85 Å at 120° (0.84 nm²) that is 22.5 Å high.", "dft": "Plane-wave PAW DFT in our DFT code, with a cutoff of 510 eV (around which the plane waves fade out), a 3×3 mesh of k-points shifted from Γ by 0.5 and 0.5 of a step, Gaussian smearing of 0.2 eV and a dipole correction. Structures were converged on r²SCAN+rVV10's own forces, to 0.03 eV/Å unless a doubt says otherwise, by our optimiser, in which a learned potential only chooses the next point. Each energy is then a single point with a search for lower electronic states, magnetic ones included. That search keeps the metal's magnetic order.", "search": "Paths were searched with the potential PET-OMat (PET-OMat-S 1.0, learned from PBE with spin), with D3(BJ) added. From 6 choices of reacting atoms it relaxed 220 poses with the bonds half made, tried to climb from 11 of them to saddles, and drove the bonds from 20 other starts, and found 27 paths, repeats included. The choices were of these sorts: towards a Co atom bonded to one Cl, nine Co and one Ti; towards a Co atom bonded to nine Co; towards a Co atom bonded to one Cl and nine Co. A second learned potential made 131 further searches for saddles. The path that is given began as the second potential's proposal. 9 of the lowest paths were then tried in DFT. The record gives one that runs downhill from the gas if there is one, and otherwise the lowest, preferring those without side reactions. Each saddle has a negative curvature in DFT, and was followed down on both sides. A lower path, or another reaction altogether, may exist.", "zero_point_terms": "They are harmonic, from the vibrations of 6 atoms at and around the reacting bonds, with all the others held. Each is for r²SCAN+rVV10's own states, and needn't suit a method whose value is between others.", "warnings": "The optimiser's points go through the program's interface for dynamics, which can warn of a trajectory's energy whenever the search jumps to an unrelated structure. A real change of electronic state at a given structure shows against its single point, and is then listed as a doubt."}, "known_errors": ["This sort of step hasn't been checked against measurements. Where 17 of our saddles' energies from the gas were set against experiments, mostly for small molecules on silicon and metals, r²SCAN+rVV10 was off by 0.38 eV on average (70% of their mean size), and too low in 16. On the same structures the error was 0.30 eV (55%) in rev-vdW-DF2, 0.28 eV (51%) in RPBE.", "In 97 random steps of this kind, searched with one potential, a second search with twice the tries found a path more than 0.1 eV lower, or one with no barrier, in 16, where barriers averaged 0.9 eV. Three slower ones hadn't ended, and neither search can find a mechanism that wasn't among its routes.", "On our structures, mostly of non-metals, VASP's single points repeated 133 of r²SCAN+rVV10's barriers to 0.008 eV on average (1% of their mean size), and 159 reaction energies to 0.012 eV (1%). A finer k-mesh moved such values by under 0.01 eV on average (under 1%), and by 0.17 eV at most.", "Energies are electronic ones, extrapolated to no smearing, with no zero-point, thermal or entropy terms and no spin–orbit coupling. They hold for this slab and coverage, and the slab's size wasn't varied for this case."], "reacting_bonds": {"site_and_mechanism": "towards a Co atom bonded to one Cl, nine Co and one Ti", "bonds_to_break": ["Ti65–Cl67"]}, "outcome": "One saddle was found on the path.", "values": [{"quantity": "barrier", "definition": "The energy of the saddle less that of the surface before the step.", "eV": null}, {"quantity": "reverse barrier", "definition": "The energy of the saddle less that of the path's end.", "eV": null}, {"quantity": "reaction energy", "definition": "The energy of the path's end less that of the surface before the step. It's negative where the step releases energy. The product is the minimum in which this path ends, and may not be the lowest.", "eV": {"r²SCAN+rVV10": 0.62, "rev-vdW-DF2": 0.55, "RPBE": 0.4}, "zero_point_term_to_add_eV": {"r²SCAN+rVV10": -0.01}}], "notes": ["No rate is given, since the barrier or the vibrations that were calculated don't support one."], "states": {"about": "All of these are r²SCAN+rVV10's, unless a key names another method. An atom's number is its place in the cell, and a bonded neighbour is any atom within about 1.3 times the sum of the covalent radii, which at a saddle can be a mere contact. Energies count from the surface before the step, with any arriving gas far away. An imaginary wavenumber is from DFT's curvature along a direction that the optimiser's model gave, so its size is a lower limit. Atoms' moments are Hirshfeld's. A d band's centre is taken from 10 eV below the Fermi level to 5 eV above. The dipole is the whole cell's, and is positive where its positive end is on top.", "in_order": [{"state": "the surface before the step", "is": "a minimum", "energy_eV": 0.0, "lengths_Å": {"Ti65–Cl67": 2.29}, "bonded_neighbours_Å": {"Ti65": "Co61 2.27, Co64 2.34, Co49 2.77, Co60 2.80, Cl67 2.29, Cl68 2.29", "Cl67": "Ti65 2.29, Co49 2.58"}, "bader_charges_e": {"Ti65": 1.49, "Cl67": -0.64}, "moments_muB": {"cell": 113.9, "Ti65": -0.95, "Cl67": 0.0}, "work_function_eV": 4.92, "d_band_centres_from_the_fermi_level_eV": {"Ti65": 0.55}, "cell's_moment_by_method_muB": {"r²SCAN+rVV10": 113.9, "rev-vdW-DF2": 104.7, "RPBE": 105.8}, "dipole_e_Å": 0.11}, {"state": "the path's start", "is": "a minimum", "energy_eV": 0.0, "lengths_Å": {"Ti65–Cl67": 2.29}}, {"state": "the saddle", "is": "a saddle", "energy_eV": 0.66, "lengths_Å": {"Ti65–Cl67": 3.22}, "imaginary_wavenumber_per_cm": 75, "bonded_neighbours_Å": {"Ti65": "Cl68 2.24, Co64 2.31, Co61 2.34, Co60 2.65, Co49 2.84", "Cl67": "Co49 2.35, Co50 2.39, Co54 2.40"}, "bader_charges_e": {"Ti65": 1.45, "Cl67": -0.58}, "moments_muB": {"cell": 113.33, "Ti65": -1.32, "Cl67": 0.05}, "work_function_eV": 5.55, "dipole_e_Å": -0.19, "other_bonds_since_the_reactants": "Co50–Cl67 and Co54–Cl67 formed, and Co60–Cl68 parted"}, {"state": "the path's end", "is": "a minimum", "energy_eV": 0.62, "lengths_Å": {"Ti65–Cl67": 3.83}, "bonded_neighbours_Å": {"Ti65": "Cl68 2.24, Co64 2.34, Co61 2.38, Co60 2.39", "Cl67": "Co54 2.30, Co50 2.36, Co49 2.36"}, "bader_charges_e": {"Ti65": 1.43, "Cl67": -0.55}, "moments_muB": {"cell": 113.32, "Ti65": -1.31, "Cl67": 0.07}, "work_function_eV": 5.6, "dipole_e_Å": -0.21, "other_bonds_since_the_reactants": "Co50–Cl67 and Co54–Cl67 formed, and Co60–Cl68 parted"}]}, "structures": {"about": "Positions in Å of the reacting groups and the atoms that hold them, with the vacuum along +z. The slab is periodic in its plane, so two bonded atoms may be printed a cell apart. The minima and saddles are r²SCAN+rVV10's.", "the path's start": "Co49 6.13 9.28 12.10; Co50 4.92 11.38 11.97; Co54 7.38 11.40 11.96; Co60 2.45 7.10 12.08; Co61 3.66 9.28 11.92; Co64 4.94 7.10 11.95; Ti65 4.27 8.26 13.86; Cl67 5.94 9.62 14.65; Cl68 2.46 7.08 14.62", "the saddle": "Co49 6.09 9.23 12.09; Co50 4.93 11.39 12.05; Co54 7.37 11.38 12.04; Co60 2.50 7.13 12.03; Co61 3.64 9.28 11.89; Co64 4.96 7.08 11.92; Ti65 4.17 8.10 13.84; Cl67 6.14 10.64 13.96; Cl68 3.75 7.70 16.00", "the path's end": "Co49 6.09 9.24 12.10; Co50 4.93 11.39 12.05; Co54 7.39 11.39 12.03; Co60 2.44 7.09 11.96; Co61 3.66 9.27 11.94; Co64 4.96 7.10 11.93; Ti65 3.77 7.81 13.82; Cl67 6.22 10.75 13.91; Cl68 3.78 7.79 16.05"}, "run_times": ["search for the lowest product with the learned potential PET-OMat and D3(BJ), 3 runs (69 atoms): 99 to 142 s each on 16 vCPUs (AMD EPYC, Intel Xeon).", "first guesses at the step's saddles with the learned potential PET-OMat and D3(BJ), 3 runs (69 atoms): 85 to 195 s each on 16 vCPUs (AMD EPYC, Intel Xeon).", "relaxations with a learned potential, and not DFT, 3 runs (69 atoms): 7 to 50 s each on one shared H100.", "checks of the proposed structures with the learned potential PET-OMat and D3(BJ), 4 runs (69 atoms): 14 to 30 s each on 8 vCPUs (AMD EPYC, Intel Xeon).", "r²SCAN+rVV10 relaxation in our DFT code, with the learned potential PET-OMat choosing the steps, 12 runs (64 to 69 atoms): 369 to 1,221 s each on 16 vCPUs (AMD EPYC, Intel Xeon).", "r²SCAN+rVV10 single point in our DFT code, with a search for lower electronic states, 15 runs (64 to 69 atoms): 288 to 1,111 s each on 16 vCPUs (AMD EPYC, AMD EPYC 9755, Intel Xeon).", "r²SCAN+rVV10 relaxation of a molecule in our DFT code, with the learned potential PET-MAD choosing the steps (5 atoms): 15 s on 8 vCPUs (AMD EPYC).", "r²SCAN+rVV10 single point of a molecule in our DFT code, with a search for lower electronic states (5 atoms): 28 s on 8 vCPUs (AMD EPYC).", "search for the step's paths with the learned potential PET-OMat and D3(BJ) (69 atoms): 1,850 s on 16 vCPUs (AMD EPYC).", "searches for saddles and their ends with a learned potential, and not DFT, 3 runs (69 atoms): 13 to 170 s each on one shared H100.", "turning groups about their bonds, with no energies: 1 s on 4 vCPUs (Intel Xeon).", "r²SCAN+rVV10 search for saddles and their ends in our DFT code, with the learned potential PET-OMat choosing the steps (69 atoms): 37,794 s on 16 vCPUs (Intel Xeon).", "rev-vdW-DF2 single point in our DFT code, with a search for lower electronic states (69 atoms): 124 s on 16 vCPUs (AMD EPYC).", "RPBE single point in our DFT code, with a search for lower electronic states (69 atoms): 198 s on 16 vCPUs (Intel Xeon).", "rev-vdW-DF2 single points on 2 structures in our DFT code, with a search for lower electronic states (69 atoms): 507 s on 16 vCPUs (Intel Xeon).", "RPBE single points on 2 structures in our DFT code, with a search for lower electronic states (69 atoms): 648 s on 16 vCPUs (Intel Xeon).", "r²SCAN+rVV10 force constants by finite differences in our DFT code, 3 runs (69 atoms): 1,231 to 1,990 s each on 16 vCPUs (AMD EPYC, Intel Xeon)."]}